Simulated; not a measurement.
{"material": "amorphous Ge₃₀Si₂₈Se₄₂", "nominal_atomic_percent": {"Ge": 30.0, "Se": 42.0, "Si": 28.0}, "how_its_cells_were_made": "A learned potential (a NEP) cooled 6 melts of about 100 atoms (starting temperature 1200 K) at 0.7 K/ps, under 0.3 GPa, and another, PET-MAD, annealed them. VASP, in r²SCAN+rVV10 without spin, then relaxed each glass's atoms and volume at 0 K. The melts were cooled under a load, which was chosen to bring six trial glasses near their measured densities. So fast a quench leaves more disorder than a real glass has, and the composition may really crystallise or unmix.", "cell": "Number 6 of 6. One cell's values scatter about the glass's.", "atoms_in_the_cell": {"Ge": 30, "Se": 42, "Si": 28}, "structure": {"method": "A learned potential's quench, last relaxed in r²SCAN+rVV10 by our DFT code.", "cubic_cell_side_angstrom": 13.636, "positions_angstrom": {"Ge": [[13.04, 13.16, 11.35], [13.49, 1.8, 12.83], [4.47, 0.59, 8.38], [12.35, 11.53, 0.61], [13.33, 6.73, 8.28], [9.96, 11.16, 7.1], [6.81, 0.07, 7.89], [12.96, 13.33, 8.9], [8.72, 9.98, 8.84], [4.81, 5.45, 0.34], [4.78, 3.97, 10.23], [8.39, 5.71, 8.38], [11.62, 3.24, 8.47], [6.85, 11.56, 9.3], [1.95, 0.08, 11.29], [3.21, 12.81, 6.81], [3.75, 2.91, 8.13], [12.43, 7.1, 3.56], [5.51, 3.78, 6.64], [6.76, 3.95, 8.73], [10.04, 9.7, 10.92], [9.56, 5.26, 6.26], [13.49, 11.59, 5.79], [3.9, 1.99, 0.22], [6.85, 2.5, 4.99], [4.35, 0.15, 10.7], [0.18, 10.99, 12.29], [11.67, 3.72, 12.53], [6.28, 0.02, 5.36], [12.45, 9.28, 11.02]], "Se": [[2.37, 0.22, 0.07], [7.57, 7.66, 3.72], [4.95, 1.43, 2.25], [4.91, 10.18, 8.68], [4.58, 9.45, 5.01], [9.98, 2.85, 0.38], [10.26, 10.25, 3.54], [8.97, 2.14, 10.97], [1.04, 6.86, 13.63], [1.87, 6.42, 7.25], [12.09, 13.49, 5.44], [7.78, 8.02, 7.5], [1.28, 2.48, 10.79], [1.07, 7.93, 4.19], [2.12, 1.07, 5.59], [9.73, 6.04, 10.31], [6.58, 7.43, 10.93], [2.81, 4.05, 0.19], [5.38, 2.12, 11.82], [8.73, 9.57, 12.93], [13.28, 13.06, 2.23], [2.34, 4.24, 3.89], [13.17, 3.84, 1.86], [6.21, 10.82, 2.27], [3.13, 7.51, 10.88], [12.54, 9.23, 1.55], [5.1, 5.98, 5.76], [8.41, 13.16, 4.23], [12.84, 4.82, 5.1], [10.24, 12.63, 0.96], [7.15, 13.12, 13.09], [4.78, 10.38, 12.43], [4.32, 6.86, 2.2], [0.07, 5.61, 10.38], [10.5, 2.12, 3.79], [10.04, 5.73, 2.84], [1.51, 9.99, 8.68], [2.78, 9.66, 1.32], [9.99, 12.18, 10.84], [11.31, 6.2, 13.29], [2.99, 12.48, 3.55], [6.82, 4.29, 0.97]], "Si": [[6.75, 9.75, 4.25], [4.82, 6.08, 11.57], [13.03, 9.09, 8.65], [8.09, 1.92, 8.84], [4.44, 5.15, 3.73], [10.98, 8.59, 4.95], [10.86, 3.75, 2.26], [10.44, 3.84, 10.47], [4.08, 10.54, 3.03], [1.38, 4.61, 5.94], [4.88, 8.98, 10.64], [13.06, 7.1, 11.97], [0.91, 9.53, 2.62], [5.9, 3.43, 2.92], [1.1, 12.1, 7.77], [9.18, 2.99, 5.47], [11.8, 5.23, 7.12], [9.93, 1.86, 7.42], [9.01, 11.83, 12.89], [8.99, 7.43, 5.48], [8.67, 11.08, 5.02], [10.99, 13.37, 7.42], [1.58, 2.61, 7.16], [0.02, 1.99, 8.81], [0.84, 11.64, 3.57], [11.97, 9.89, 6.64], [5.91, 12.11, 11.46], [12.98, 6.07, 1.36]]}}, "density": {"method": "The volume that VASP's r²SCAN+rVV10 gave after the learned potential's quench.", "known_error": "It was about 4% under the measured density in 32 chalcogenide glasses and films.", "g_per_cm3": 4.11}, "thermal_conductivity": {"method": "Calculated by the harmonic theory of Allen and Feldman, in r²SCAN+rVV10 without spin, by our plane-wave PAW DFT code. That relaxed the cell's atoms again at its volume, to 0.003 eV/Å, and found its force constants by perturbation theory, at 300 eV and Γ. They were interpolated to 4×4×4 wavevectors, with the long-ranged forces of the Born charges. A mode's diffusivity sums its couplings to the others by the heat flux, and we gave that sum's delta function a Gaussian's standard deviation of 0.55 meV, which is four spacings of the lower half of the modes. The modes have Bose–Einstein statistics, and the structure is frozen at every temperature. Anharmonicity, the long free paths of sound waves, any electrons' heat and a film's interfaces are left out.", "known_error": "It usually reads low, and it failed its check on changes. For about 35 chalcogenide glasses and films at room temperature, it gave a median of about 0.75 of the measured value, and 0.6 to 1.15 for eight in ten. Most bulk selenides read about 0.7, as did Ge₂Sb₂Te₅, the best-measured film, while one laboratory's films and two Te-rich glasses mostly read high. It followed the changes among bulk Ge–Ga–Se glasses, but among like tellurides it did worse than assuming none. Other temperatures are unchecked, and many such glasses soften or crystallise below 600 K.", "at_300_k_w_per_m_k": 0.23, "along_x_y_and_z_at_300_k_w_per_m_k": [0.232, 0.217, 0.243], "by_temperature_w_per_m_k": {"100 K": 0.196, "150 K": 0.214, "200 K": 0.223, "250 K": 0.228, "300 K": 0.23, "400 K": 0.233, "500 K": 0.235, "600 K": 0.235}}, "dielectric_response": {"method": "Perturbation theory in r²SCAN+rVV10 by our DFT code, on one shifted k-point, with the ions' part from the harmonic modes at Γ. One soft mode can dominate that part in a cell.", "known_error": "These weren't checked against measurements, and defect levels in a quenched cell's gap can inflate them. In 99 chalcogenide cells the electronic constant was a median 6% above that of a method in VASP, and the static one 9%. In this cell, the program warned that the k-points may be too few for this response.", "electronic_dielectric_constant": 10.2, "static_dielectric_constant": 14.5, "mean_born_charges_e": {"Ge": 0.87, "Se": -1.61, "Si": 1.48}}, "run_times": ["r²SCAN+rVV10 relaxation, perturbation theory with a field and Allen–Feldman sums in our DFT code (100 atoms): 759 s on 16 vCPUs (AMD EPYC)."]}